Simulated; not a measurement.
{"formula": "Rb3Sr2SbO6", "space_group": "C2/m", "property": "effective masses", "method": {"name": "r²SCAN without spin–orbit coupling or phonons, as the bare bands' conductivity masses, averaged over each edge's carriers at 300 K", "program": "The DFT code and BoltzTraP2 26.3.1", "known_error": "We have no test on bands as narrow as its holes', whose masses depend strongly on the functional, and whose real carriers often hop as small polarons, while in our tests the electrons' masses of 12 semiconductors were 8% off HSE06's."}, "notes": ["A carrier's mass is the harmonic mean over directions.", "The distance to the next band is the least at one k-point, among the states within 0.1 eV of the edge.", "Coordinates of k are in the reciprocal axes of the conventional cell.", "The remaining notes are on the crystal's structure and ground state.", "The gap in r²SCAN is typically 20 to 30% too narrow, by our tests."], "structure": {"cell": {"a": 6.176, "b": 10.679, "c": 6.75, "beta": 107.72}, "sites": [["Rb", "2a", 0, 0, 0], ["Rb", "4g", 0, 0.3315, 0], ["Sr", "4h", 0, 0.1666, 0.5], ["Sb", "2d", 0, 0.5, 0.5], ["O", "4i", 0.2855, 0, 0.6803], ["O", "8j", 0.1972, 0.3624, 0.6777]], "relaxed_in": "r²SCAN", "starting_structure": "a calculated one from the Alexandria database"}, "values": {"electron_mass_mₑ": 0.41, "electron_masses_by_direction_mₑ": {"at 3° from a": 0.39, "at 3° from the normal to the ab plane": 0.41, "along b": 0.42}, "electron_density_of_states_mass_mₑ": 0.4, "effective_density_of_conduction_states_at_300_K_per_cm3": 6.4e+18, "conduction_bottom_at": "Γ", "distance_to_the_next_conduction_band_eV": 2.53, "hole_mass_mₑ": 4.5, "hole_masses_by_direction_mₑ": {"at 3° from a": 3.1, "along b": 4.5, "at 3° from the normal to the ab plane": 7.9}, "hole_density_of_states_mass_mₑ": 13, "effective_density_of_valence_states_at_300_K_per_cm3": 1.2e+21, "valence_top_at": "zone-boundary point k = (0, 0, 0.5)", "distance_to_the_next_valence_band_eV": 0.01}, "ground_state": {"method": "r²SCAN", "program": "dft", "energy_above_hull_meV_per_atom": 0, "magnetic_order": "none"}, "notes_on_the_results": {"notes": ["The valence band comes within 0.02 eV of its top at Γ too."]}, "run_times": {"this_property": ["r²SCAN single point with band energies, 5 runs (12 atoms, 45 k-points): from 6 s (bands at 88 k-points) to 18 s (bands at 303 k-points) on 16 vCPUs, summing to 51 s.", "r²SCAN single point with band energies (12 atoms, 45 k-points, bands at 1 k-point): 5 s on 4 vCPUs (AMD EPYC).", "BoltzTraP2, band interpolation and Boltzmann transport (12 atoms, 7 bands, 618 irreducible k-points): 11 s on 4 vCPUs (Intel Xeon).", "Together these used 15 vCPU-minutes."]}}